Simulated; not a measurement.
{"material": "amorphous C₅₄B₄₆ at 2.838 g/cm³", "family": "covalent amorphous films", "design": {"base": "B", "second": "C", "second_percent": 54, "third": null, "third_percent": 0, "fourth": null, "fourth_percent": 0, "packing": 96}, "nominal_atomic_percent": {"B": 46.0, "C": 54.0}, "method": "One cell of this glass, which learned potentials quenched from the melt and DFT then relaxed. One cell's values scatter about the glass's. Springs hindered gas molecules from forming while it was hot, and where there is Si they also hinder any O from bonding to C or H. The density is an input. So fast a quench leaves far more dangling bonds than a real film has, and the composition may really crystallise or unmix. VASP then calculated the cells in r²SCAN+rVV10 at one k-point, without spin. A cell counts as relaxed if no force is over 0.15 eV/Å. A learned potential proposes how the ions follow a strain or a field, and directions in which it slides are pinned. That can leave one cell's modulus a fifth too high. The moduli are Voigt's averages, an upper bound. Neighbours are counted within 0.4 Å of the sum of their covalent radii but not across four-membered rings, and their means are over the atoms other than hydrogen. The mean bond length averages each kind of bond's median, and leaves out bonds to hydrogen. The formation energy is from the elements' crystals and molecules, whose runs had their own cutoff and k-meshes, with no correction. The electrons' responses are plain r²SCAN's. The spectrum is of independent electrons on a finer mesh, with the empty bands raised by HSE06's shift. The index is at 633 nm, from ε∞ in a finite field, with that spectrum's dispersion. A defect's absorption can pull a cell's index below √ε∞.", "check_against_measurements": {"summary": "Against measurements on deposited films, at their measured densities, this method's mean error, and its root-mean-square error in a change, were: Young's modulus 15% high and 31% (9 cases, and 4 with no value); index 31% high and 76% (10 cases, and 7 with no value); dielectric constant κ 4% low and 23% (13 cases, and 1 with no value). Over amorphous materials of all sorts, they were 1% high and 2% for 50 bond lengths, and 1% high and 13% for 53 coordination numbers. The index did no better than predicting no change. No formation energy or thermal conductivity was compared.", "properties": {"Young's modulus": {"bar": "missed, with an error in a change of 31%, against a bar of 22% and 143% for predicting no change", "least_change_taken_as_resolved": "37%"}, "dielectric constant κ": {"bar": "missed, with an error in a change of 23%, against a bar of 15% and 40% for predicting no change", "least_change_taken_as_resolved": "27%"}, "mean bond length": {"bar": "missed, with an error in a change of 2.7% among films, against a bar of 2% and 22% for predicting no change", "least_change_taken_as_resolved": "4%"}, "mean coordination number": {"bar": "missed, with an error in a change of 13% (15% among films), against a bar of 10% and 69% for predicting no change", "least_change_taken_as_resolved": "17%"}}, "failed": {"refractive index": "an error in a change of 76%, against a bar of 3.5% and 18% for predicting no change"}}, "atoms_in_the_cell": {"B": 46, "C": 54}, "density_g_per_cm3": 2.838, "mean_coordination": 4.28, "mean_bond_length_angstrom": 1.612, "formation_energy_ev_per_atom": 0.406, "pressure_gpa": 17.646, "hse06_gap_between_levels_at_gamma_ev": 0.841, "failures": ["It gave no response to a field. The electrons didn't reach self-consistency.", "It gave no elastic constants. The learned potential, which proposes the ions' moves, kept sliding into other minima."], "structure_from_the_learned_potential": {"cubic_cell_side_angstrom": 8.752, "positions_angstrom": {"B": [[7.756, 6.368, 2.447], [3.101, 8.299, 6.121], [3.481, 7.355, 8.325], [6.362, 7.875, 5.831], [6.668, 1.581, 3.591], [1.006, 4.754, 2.796], [4.152, 4.379, 2.108], [0.24, 7.854, 4.1], [5.642, 1.357, 1.736], [2.628, 1.428, 7.886], [1.26, 1.353, 3.287], [0.114, 2.316, 6.394], [1.213, 4.097, 6.575], [3.574, 6.045, 1.214], [0.262, 3.071, 4.264], [7.517, 4.262, 6.163], [0.683, 1.284, 0.441], [6.989, 1.843, 6.515], [5.957, 3.521, 3.636], [5.033, 4.061, 5.952], [4.839, 8.604, 8.638], [3.061, 0.121, 0.288], [3.186, 7.671, 3.314], [3.174, 0.61, 3.051], [4.798, 8.527, 6.249], [4.379, 6.978, 4.343], [2.334, 0.059, 4.477], [1.783, 6.358, 4.686], [2.004, 0.186, 1.664], [7.257, 3.585, 0.988], [5.843, 3.986, 1.95], [4.501, 2.521, 0.351], [7.905, 7.178, 0.027], [8.549, 2.74, 1.868], [6.593, 2.983, 8.134], [8.103, 5.7, 4.585], [2.143, 0.788, 6.456], [5.879, 5.509, 8.751], [4.72, 8.374, 3.239], [7.394, 3.963, 2.725], [3.87, 1.214, 6.566], [6.854, 0.021, 4.476], [2.89, 3.458, 4.18], [4.715, 2.338, 5.536], [1.396, 5.662, 8.615], [0.551, 3.071, 8.018]], "C": [[0.381, 6.698, 5.203], [4.586, 5.492, 4.13], [3.486, 4.771, 3.507], [5.214, 2.127, 4.016], [8.121, 0.03, 1.988], [2.713, 4.065, 6.568], [2.286, 8.238, 7.579], [5.332, 8.148, 4.758], [4.096, 1.239, 8.291], [2.211, 3.093, 1.043], [0.115, 3.653, 5.615], [7.044, 4.568, 8.59], [8.295, 5.115, 3.127], [4.672, 5.122, 7.007], [4.776, 7.533, 7.49], [3.484, 3.38, 5.615], [6.27, 6.563, 2.06], [6.958, 0.142, 2.891], [0.698, 6.968, 0.341], [1.62, 2.903, 3.473], [2.527, 6.665, 2.294], [5.939, 0.031, 0.935], [7.971, 2.115, 7.754], [2.93, 5.775, 8.558], [7.793, 6.497, 7.33], [4.543, 1.335, 2.956], [2.944, 7.31, 4.947], [7.978, 5.012, 7.575], [3.528, 3.403, 1.101], [7.183, 0.37, 6.068], [2.165, 5.561, 3.36], [6.604, 6.49, 6.424], [6.124, 3.051, 6.499], [5.886, 7.984, 2.235], [5.925, 2.683, 0.925], [1.155, 7.396, 7.758], [6.815, 5.434, 5.338], [0.8, 0.466, 4.507], [1.222, 3.452, 2.039], [5.474, 6.255, 7.383], [5.247, 5.598, 1.455], [0.693, 0.935, 5.957], [7.76, 2.648, 3.464], [0.149, 7.268, 6.676], [8.484, 0.041, 6.736], [5.693, 4.773, 4.616], [0.579, 4.609, 7.898], [7.431, 8.607, 0.536], [0.387, 1.105, 1.928], [1.324, 7.445, 1.69], [0.048, 7.551, 2.547], [8.312, 0.697, 8.239], [3.424, 4.928, 7.489], [1.692, 2.32, 8.688]]}}, "structure_relaxed_by_dft": {"cubic_cell_side_angstrom": 8.752, "positions_angstrom": {"B": [[7.773, 6.381, 2.386], [3.068, 8.364, 6.074], [3.424, 7.37, 8.303], [6.333, 7.863, 5.901], [6.66, 1.591, 3.542], [1.012, 4.804, 2.782], [4.195, 4.303, 2.19], [0.288, 7.823, 4.061], [5.595, 1.392, 1.692], [2.623, 1.61, 7.838], [1.284, 1.335, 3.274], [0.069, 2.273, 6.349], [1.235, 4.152, 6.567], [3.584, 6.044, 1.229], [0.278, 3.042, 4.264], [7.609, 4.316, 6.152], [0.872, 1.135, 0.418], [6.931, 1.8, 6.568], [5.929, 3.537, 3.604], [5.069, 4.055, 5.969], [4.789, 8.6, 8.637], [2.978, 0.169, 0.224], [3.212, 7.647, 3.3], [3.159, 0.584, 2.985], [4.73, 8.426, 6.264], [4.383, 6.972, 4.355], [2.339, 0.02, 4.429], [1.787, 6.347, 4.689], [1.958, 0.223, 1.623], [7.32, 3.524, 0.954], [5.877, 4.017, 1.902], [4.482, 2.523, 0.378], [7.896, 7.177, 0.045], [8.586, 2.725, 1.857], [6.586, 2.981, 8.118], [8.084, 5.747, 4.557], [2.094, 0.814, 6.504], [5.887, 5.491, 0.019], [4.733, 8.366, 3.256], [7.405, 3.978, 2.742], [3.843, 1.222, 6.559], [6.796, 0.021, 4.494], [2.873, 3.452, 4.199], [4.736, 2.328, 5.566], [1.408, 5.644, 8.633], [0.467, 3.114, 8.172]], "C": [[0.386, 6.701, 5.204], [4.57, 5.488, 4.167], [3.486, 4.759, 3.541], [5.202, 2.127, 4.023], [8.131, 0.051, 1.987], [2.725, 4.088, 6.581], [2.273, 8.221, 7.526], [5.349, 8.139, 4.756], [4.056, 1.273, 8.274], [2.205, 3.136, 1.08], [0.148, 3.617, 5.632], [7.037, 4.542, 8.565], [8.307, 5.151, 3.105], [4.693, 5.083, 7.047], [4.742, 7.497, 7.5], [3.464, 3.373, 5.628], [6.258, 6.578, 2.034], [6.986, 0.121, 2.936], [0.712, 6.982, 0.318], [1.634, 2.886, 3.5], [2.54, 6.674, 2.287], [5.924, 0.057, 0.924], [8.013, 2.094, 7.746], [2.936, 5.767, 8.587], [7.79, 6.502, 7.342], [4.547, 1.376, 2.929], [2.945, 7.295, 4.955], [7.977, 5.017, 7.549], [3.538, 3.382, 1.168], [7.167, 0.346, 6.09], [2.181, 5.567, 3.355], [6.594, 6.478, 6.459], [6.055, 2.973, 6.513], [5.896, 8.013, 2.248], [5.945, 2.698, 0.896], [1.147, 7.427, 7.731], [6.824, 5.447, 5.344], [0.81, 0.436, 4.479], [1.214, 3.471, 2.068], [5.486, 6.228, 7.436], [5.215, 5.634, 1.439], [0.664, 0.915, 5.922], [7.755, 2.66, 3.454], [0.147, 7.251, 6.656], [8.497, 0.018, 6.739], [5.689, 4.748, 4.631], [0.582, 4.607, 7.916], [7.458, 8.614, 0.546], [0.375, 1.144, 1.914], [1.344, 7.466, 1.667], [0.067, 7.563, 2.508], [8.369, 0.675, 8.24], [3.458, 4.911, 7.531], [1.682, 2.398, 8.704]]}}, "run_times": ["melt and quenches on learned NEPs in LAMMPS, and an anneal on PET-MAD-S 1.6, 6 runs (100 atoms): 4,880 to 7,063 s each on 4 vCPUs (AMD EPYC).", "r²SCAN+rVV10 relaxation in VASP, 6 runs (100 atoms): 437 to 1,464 s each on 16 vCPUs (AMD EPYC).", "r²SCAN response to a field in VASP, with no result: 3,375 s on 16 vCPUs (AMD EPYC).", "r²SCAN+rVV10 elastic constants in VASP, with no result, 3 runs: 273 to 906 s each on 16 vCPUs (AMD EPYC, Intel Xeon).", "HSE06 levels in VASP, 3 runs (100 atoms): 42 to 52 s each on 16 vCPUs (AMD EPYC, Intel Xeon).", "r²SCAN optical spectrum in VASP, 3 runs (100 atoms): 200 to 290 s each on 16 vCPUs (AMD EPYC).", "r²SCAN response to a field in VASP, 2 runs (100 atoms): 788 to 809 s each on 16 vCPUs (AMD EPYC).", "r²SCAN+rVV10 force constants in VASP, with no result: 191 s on 16 vCPUs (AMD EPYC).", "r²SCAN+rVV10 force constants in VASP (100 atoms): 616 s on 16 vCPUs (AMD EPYC).", "r²SCAN+rVV10 elastic constants in VASP, 2 runs (100 atoms): 651 to 965 s each on 16 vCPUs (AMD EPYC, Intel Xeon)."]}